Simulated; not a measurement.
{"formula": "SmTl", "space_group": "Pm-3m", "property": "optical response and colour of a metal", "method": {"name": "r²SCAN", "program": "our DFT code", "known_error": "In our tests on 21 metals, its reflectance near 633 nm missed the measured one by 4 percentage points in the median, but by 19 to 28 in copper, TiN and AuAl₂, and in an earlier test by 38 in VN."}, "notes": ["The spectrum is that of independent particles, without local fields or spin–orbit coupling. The free electrons' damping isn't calculated, but taken as 0.1 eV. The transitions between bands are smeared by 0.1 eV, and their lifetimes, which would smooth peaks and dips, are left out.", "A reflectance is a flat surface's at normal incidence, and the colour is that of its mirror reflection in daylight. They and ε are means over polarisations. The film is free-standing and has that mean ε, and the sunlight is AM1.5G. The sphere is far smaller than the wavelength, and a value for a range is a mean over photon energy.", "The 4f electrons of Sm are held in the core, so every transition from or to them is missing.", "The lowest plasmon is taken as the first energy at which ε₁ rises through zero with an ε₂ under 2, or under 5 if that zero is sharp. The strongest peak of energy loss can lie far higher.", "The remaining notes are on the crystal's structure and ground state.", "Sm is calculated as trivalent, with its 4f electrons held in the core, so their moment and levels are left out. Its PAW file is pslibrary's, regenerated with an added f projector that was set by agreement with VASP.", "The ground state's values with spin–orbit coupling are our DFT code's without it, plus the changes that VASP finds in r²SCAN, since our DFT code can't add it with our PAW files that hold 4f electrons in the core."], "values": {"unscreened_plasma_energy_of_free_electrons_eV": 3.72, "lowest_plasmon_eV": 4.38, "interband_onset_eV": null, "width_of_clear_window_above_plasmon_eV": 0.0, "reflectance_percent": {"450 nm": 61, "550 nm": 63, "633 nm": 63, "650 nm": 62}, "permittivity_at_633_nm": {"ε1": -6.3, "ε2": 26}, "interband_ε2": {"0.5 eV": 21, "0.75 eV": 35, "1 eV": 47, "1.25 eV": 44, "1.5 eV": 36, "2 eV": 25, "3 eV": 9.5, "5 eV": 9.1}, "plasmonic_quality_−ε1/ε2_at_633_nm": 0.24, "colour_CIELAB": {"L*": 83, "a*": -1, "b*": 2, "C*": 2}, "sunlight_absorbed_by_an_opaque_piece_percent": 38, "daylight_through_a_10_nm_film_percent": 19, "absorption_of_a_small_sphere_in_water_um2_per_um3": {"400 to 700 nm": 16, "700 to 1350 nm": 3.7}, "mean_interband_ε2_from_800_to_2500_nm": 39}, "structure": {"cell": {"a": 3.835}, "sites": [["Sm", "1a", 0, 0, 0], ["Tl", "1b", 0.5, 0.5, 0.5]], "relaxed_in": "r²SCAN", "starting_structure": "a measured one from the Crystallography Open Database"}, "ground_state": {"method": "r²SCAN", "program": "our DFT code", "energy_above_hull_meV_per_atom": 0, "magnetic_order_without_4f_moments": "none"}, "notes_on_the_results": {"notes": ["The mean ε₁ first rises through zero at 0.48 eV, but with an ε₂ of 32 that is too damped to count as a plasmon. The lowest zero that is sharp, or has little loss, is the plasmon at 4.38 eV.", "Up to 8 eV, the mean ε₂ of the transitions between bands has local peaks of 50 at 1.1 eV and 9.1 at 5.0 eV. It is already over 1 at 0.3 eV, the lowest energy that is looked at, so no onset is given. It is over 1 at the plasmon, so no clear window, in which it would stay under 1, opens there.", "Between 0.5 and 5 eV, a small sphere of it in water absorbs with its most prominent peak at 4.17 eV, where its cross-section for each volume is 108 μm² per μm³ and ε is −2.9 + 4.0i. The sphere's plasmon needs ε₁ near −3.5 and a small ε₂."]}, "run_times": {"this_property": ["Our DFT code, r²SCAN single point with independent-particle optics (2 atoms, 11×11×11 k-mesh, 22 empty bands): 30 s on 4 vCPUs (AMD EPYC)."]}}